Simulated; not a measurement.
{"formula": "PtScF7", "space_group": "P2_1/c", "property": "relaxed structure and formation energy", "method": {"name": "r²SCAN", "program": "our DFT code", "known_error": "On oxides and halides in our tests, it missed measured formation enthalpies by 0.07 eV per atom and volumes by 1% on average. Its competing phases and elements may have used any of our builds. Put on one zero, their energies agreed within 0.13 meV per atom in nine of ten, but about one magnetic run in fifty ended in another state."}, "notes": ["A learned potential took the relaxation's first steps, and DFT finished it. No distortion of lower symmetry was looked for, except any that an order of spins or orbitals brings, so the crystal may be unstable against one.", "The values with spin–orbit coupling rest on a further run, with no atom moved. All the others leave it out. In our tests on six compounds, our DFT code and VASP differed by 0.01 eV per atom on average in the coupling's effect on the formation energy.", "The hull is built from a list of measured and predicted phases of these elements, in the same method. Most of those were relaxed by a learned potential and then loosely by DFT, which in a few left the potential's cell as it was.", "In our tests the cohesive energies of 22 transition metals missed by 0.4 eV per atom on average, and a compound carries its elements' errors in proportion.", "A label such as F1 counts that element's sites, in the structure's order.", "The formation energy is relative to fcc Pt, hcp Sc (ferromagnetic in r²SCAN, unlike the real metal; the moments lower that metal by about 40 meV per Sc atom) and F₂ molecules.", "Our list of phases has no other structure of this formula, so none was compared.", "In our tests on compounds of Rh, Ir, Pd, Pt or Au with oxygen or a halogen, the gap in r²SCAN was typically 30 to 50% narrower than HSE06's, which may itself be too wide.", "With spin–orbit coupling a gap in r²SCAN is usually too narrow, so it needn't be nearer the real one than the gap without."], "caution": "Some of these results are doubtful; see the notes after them.", "values": {"formation_energy_eV_per_atom": -2.714, "energy_above_hull_meV_per_atom": 0, "cohesive_energy_eV_per_atom": 4.48, "band_gap_eV": 2.72, "gap_is_direct": false, "least_direct_gap_eV": 2.75, "density_g_per_cm3": 5.54, "volume_Å3_per_atom": 12.43, "magnetic_order": "none", "formation_energy_with_spin_orbit_eV_per_atom": -2.732, "band_gap_with_spin_orbit_eV": 2.58, "least_direct_gap_with_spin_orbit_eV": 2.58, "dimensions_of_bonding": 3, "is_polar": false, "nearest_neighbours_Å": {"Pt–F": 1.92, "Sc–F": 2.01}, "neighbours": {"Pt": "6 F at 1.92 to 1.95 Å [PtF₆ octahedron, angles 87 to 93°]", "Sc": "8 F at 2.01 to 2.35 Å", "F1, F2, F3, F4 and F7": "1 Pt at 1.92 to 1.94 Å and 1 Sc at 2.12 to 2.35 Å (Pt–F–Sc 134 to 170°)", "F5": "1 Pt at 1.95 Å and 1 Sc at 2.07 Å (Pt–F–Sc 155°)", "F6": "2 Sc at 2.01 and 2.05 Å (150° apart)"}, "shortest_distances_of_other_pairs_Å": {"Pt–Sc": 3.84, "Sc–Sc": 3.92}, "lowest_mixture_of_other_formulas": [{"formula": "PtF4", "space_group": "Fdd2", "share_of_atoms": 0.556, "formation_energy_eV_per_atom": -1.44, "structure_is_from": "the Materials Project"}, {"formula": "ScF3", "space_group": "Pm-3m", "share_of_atoms": 0.444, "formation_energy_eV_per_atom": -4.256, "structure_is_from": "the Materials Project"}], "energy_above_that_mixture_meV_per_atom": -22}, "structure": {"cell": {"a": 8.297, "b": 5.234, "c": 11.494, "beta": 116.33}, "sites": [["Pt", "4e", 0.2302, 0.2333, 0.4572], ["Sc", "4e", 0.3168, 0.7333, 0.2369], ["F", "4e", 0.0293, 0.7005, 0.1395], ["F", "4e", 0.1994, 0.0714, 0.0879], ["F", "4e", 0.2142, 0.5379, 0.3574], ["F", "4e", 0.2429, 0.5849, 0.0483], ["F", "4e", 0.2499, 0.0432, 0.3181], ["F", "4e", 0.4712, 0.0873, 0.7674], ["F", "4e", 0.4882, 0.2544, 0.5514]], "relaxed_in": "r²SCAN", "before_relaxation": {"source": "a guess, made by putting other elements into another crystal's structure, and relaxing or resizing it with learned potentials", "space_group": "P2_1/c", "cell": {"a": 8.337, "b": 5.279, "c": 11.49, "beta": 116.62}, "sites": [["Pt", "4e", 0.2299, 0.2377, 0.4566], ["Sc", "4e", 0.3168, 0.7388, 0.2358], ["F", "4e", 0.0293, 0.716, 0.1441], ["F", "4e", 0.2007, 0.063, 0.0866], ["F", "4e", 0.2195, 0.5385, 0.357], ["F", "4e", 0.233, 0.5753, 0.0476], ["F", "4e", 0.2497, 0.0453, 0.3188], ["F", "4e", 0.4716, 0.083, 0.767], ["F", "4e", 0.488, 0.2487, 0.5528]]}}, "notes_on_the_results": {"notes": ["Through its 6 F, Pt shares corners with 6 Sc. Through its 8 F, Sc shares corners with 6 Pt and 2 Sc.", "The relaxed crystal is itself among the listed phases, one built by analogy with a form of SmPtF₇.", "No moments survive from a start with parallel spins.", "The band gap is indirect, from a point near k = (0.49, 0.44, 0.01) to Γ. The least direct gap lies at Γ. Here k is in the reciprocal axes of the conventional cell.", "Its band edges weren't searched for again with spin–orbit coupling, so its gap with that may be too wide."]}, "run_times": {"relaxation_and_ground_state": ["The learned potential PET-MAD, first guess at the structure, which DFT may not use (36 atoms): 12 s on 4 vCPUs (Intel Xeon).", "Our DFT code, r²SCAN single point, 2 runs (36 atoms): 12 s (24 k-points, spin-polarised) and 15 s (96 k-points) on 16 vCPUs (AMD EPYC).", "Our DFT code, r²SCAN single point (36 atoms, 18 k-points): 14 s on 4 vCPUs (AMD EPYC).", "Our DFT code, r²SCAN relaxation (36 atoms, 24 k-points, 6 steps): 13 s on 16 vCPUs (AMD EPYC).", "Our DFT code, r²SCAN single point with band energies, 3 runs (36 atoms, 24 k-points): from 12 s (bands at 35 k-points) to 17 s (bands at 58 k-points) on 16 vCPUs (AMD EPYC), summing to 42 s.", "Our DFT code, r²SCAN+SOC single point with band energies (36 atoms, 18 k-points, bands at 14 k-points): 24 s on 16 vCPUs (AMD EPYC).", "Together these used 30 vCPU-minutes."]}}